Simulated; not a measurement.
{"formula": "NbCoNi6", "space_group": "C2/m", "property": "plasma frequency and Fermi velocity", "method": {"name": "r²SCAN", "program": "The DFT code and BoltzTraP2 26.3.1", "known_error": "In our tests on 28 metals, its plasma frequencies missed the measured ones by 13% in the median and were mostly too high, most of all in the magnets Fe and FeSn, at 1.7 and 2.6 times the measured."}, "notes": ["BoltzTraP2 interpolated the bands from 5201 irreducible k-points. The sums over the Fermi surface are at 300 K, without spin–orbit coupling. The plasma frequency is Drude's, unscreened. All electrons are taken to have one mean free path λ, which isn't calculated. Correlations that make electrons heavier are left out.", "These are the figures of the magnetic order that is given, and can change much with that order.", "The remaining notes are on the crystal's structure and ground state.", "r²SCAN puts the magnetic metals Cr, Fe and Co too low in energy beside many of their compounds, so one that has been made can seem unstable, most of all where that element is among its competing phases.", "r²SCAN can give a metal moments that are too large, or that the real one lacks, and can choose the wrong order."], "caution": "The crystal's structure or ground state is in some doubt; see the notes after the results.", "structure": {"cell": {"a": 7.956, "b": 3.563, "c": 7.166, "beta": 116.46}, "sites": [["Nb", "2a", 0, 0, 0], ["Co", "2c", 0, 0, 0.5], ["Ni", "4i", 0.2459, 0, 0.8631], ["Ni", "4i", 0.2535, 0, 0.3843], ["Ni", "4i", 0.4978, 0, 0.2537]], "relaxed_in": "r²SCAN", "starting_structure": "a calculated one from the Alexandria database"}, "values": {"plasma_frequency_eV": 3.11, "rms_fermi_velocity_1e5_m_per_s": 2.29, "resistivity_times_mean_free_path_1e-16_ohm_m2": 14.0, "lowest_plasma_frequency_eV": 2.71, "highest_plasma_frequency_eV": 3.55, "resistivity_times_mean_free_path_along_best_axis_1e-16_ohm_m2": 10.8, "resistivity_times_mean_free_path_along_worst_axis_1e-16_ohm_m2": 17.9, "spin_polarisation_of_current_percent": 39}, "ground_state": {"method": "r²SCAN", "program": "dft", "energy_above_hull_meV_per_atom": 59, "magnetic_order": "ferromagnetic", "kind_of_order_is_decided_in_this_method": false}, "notes_on_the_results": {"notes": ["The plasma frequency is 3.55 eV at 7° from the normal to the bc plane, 3.01 along b and 2.71 at 7° from c, with a root mean square of 3.11.", "The resistivity times λ is 10.8 × 10⁻¹⁶ Ω m² at 6° from the normal to the bc plane, 15.2 along b and 17.9 at 6° from c, with a harmonic mean of 14.0.", "The mean plasma frequency is 2.59 eV for the majority spin and 1.72 eV for the minority spin, which add in squares. In these sums the two spins have 0.25 and 0.55 states per eV and atom, with root-mean-square velocities of 3.39 and 1.53 × 10⁵ m/s. With one relaxation time, the current's spin polarisation is 39%, in favour of the majority spin.", "The remaining notes are on the crystal's structure and ground state.", "The magnetic order is undecided, since the lowest states are too close to rank with confidence."]}, "run_times": {"this_property": ["r²SCAN single point with band energies, 21 runs (8 atoms, 1,176 k-points, spin-polarised): from 23 s (bands at 473 k-points) to 79 s (bands at 320 k-points) on 16 vCPUs, summing to 16 min.", "BoltzTraP2, band interpolation and Boltzmann transport, 3 runs (8 atoms, 15 bands): from 7 s (242 irreducible k-points) to 18 s (1,769 irreducible k-points) on 4 vCPUs (AMD EPYC), summing to 33 s.", "BoltzTraP2, band interpolation and Boltzmann transport (8 atoms, 15 bands, 5,201 irreducible k-points): 74 s on 32 vCPUs (AMD EPYC).", "Together these used 5.1 vCPU-hours."]}}